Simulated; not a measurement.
{"formula": "RhPt2", "space_group": "Cmcm", "property": "optical response and colour of a metal", "method": {"name": "r²SCAN", "program": "dft", "known_error": "In our tests on 21 metals, its reflectance near 633 nm missed the measured one by 4 percentage points in the median, but by 19 to 28 in copper, TiN and AuAl₂, and in an earlier test by 38 in VN."}, "notes": ["The spectrum is that of independent particles, without local fields or spin–orbit coupling. The free electrons' damping isn't calculated, but taken as 0.1 eV. The transitions between bands are smeared by 0.1 eV, and their lifetimes, which would smooth peaks and dips, are left out.", "A reflectance is a flat surface's at normal incidence, and the colour is that of its mirror reflection in daylight. They and ε are means over polarisations. The film is free-standing and has that mean ε, and the sunlight is AM1.5G. The sphere is far smaller than the wavelength, and a value for a range is a mean over photon energy.", "These are the figures of the magnetic order that is given, and can change much with that order. The plasma energy and colour can be far off if the moments are false.", "The lowest plasmon is taken as the first energy at which ε₁ rises through zero with an ε₂ under 2, or under 5 if that zero is sharp.", "The remaining notes are on the crystal's structure and ground state.", "The magnetic orders were compared without spin–orbit coupling, which is strong on Rh, and can change which is lowest.", "r²SCAN can give a metal moments that are too large, or that the real one lacks, and can choose the wrong order."], "caution": "The crystal's structure or ground state is in some doubt; see the notes after the results.", "structure": {"cell": {"a": 3.905, "b": 11.764, "c": 3.887}, "sites": [["Rh", "4c", 0, 0.0822, 0.25], ["Pt", "4c", 0, 0.4195, 0.25], ["Pt", "4c", 0, 0.7481, 0.25]], "relaxed_in": "r²SCAN", "starting_structure": "a calculated one from the Alexandria database"}, "values": {"unscreened_plasma_energy_of_free_electrons_eV": 7.52, "least_unscreened_plasma_energy_over_polarisations_eV": 7.09, "polarisation_of_plasmon_and_onset": "along c", "lowest_plasmon_eV": null, "interband_onset_eV": null, "reflectance_percent": {"450 nm": 72, "550 nm": 76, "633 nm": 77, "650 nm": 77}, "permittivity_at_633_nm": {"ε1": -24, "ε2": 27}, "interband_ε2": {"0.5 eV": 128, "0.75 eV": 85, "1 eV": 59, "1.25 eV": 46, "1.5 eV": 37, "2 eV": 26, "3 eV": 13, "5 eV": 4.4}, "plasmonic_quality_−ε1/ε2_at_633_nm": 0.9, "colour_CIELAB": {"L*": 90, "a*": 0, "b*": 2, "C*": 2}, "sunlight_absorbed_by_an_opaque_piece_percent": 21, "daylight_through_a_10_nm_film_percent": 14, "width_of_hyperbolic_range_eV": 0.0, "absorption_of_a_small_sphere_in_water_um2_per_um3": {"400 to 700 nm": 9.3, "700 to 1350 nm": 2.0}, "mean_interband_ε2_from_800_to_2500_nm": 66}, "ground_state": {"method": "r²SCAN", "program": "dft", "energy_above_hull_meV_per_atom": 6, "magnetic_order": "ferromagnetic"}, "notes_on_the_results": {"notes": ["The free electrons' plasma energy is 7.52 eV (7.5 along a, 7.1 along b and 7.9 along c). The plasmon is given for light polarised along c, where the crystal conducts best. That polarisation's ε₁ first rises through zero at 7.06 eV, but with an ε₂ of 3.5 that is too damped to count as a plasmon. With such a loss a zero counts only if its width is under a fifth of its energy, and this one's width is more than that energy. That polarisation has no plasmon up to 24 eV.", "For light polarised along c, the ε₂ of the transitions between bands is already over 1 at 0.3 eV, the lowest energy that is looked at, so no onset is given.", "At 633 nm, depending on the polarisation, it reflects 76% along a, 77% along b and 78% along c, a contrast of 2 points.", "The absorption of a small sphere of it in water has no strong, clear peak between 0.5 and 5 eV, but rises to 118 μm² per μm³ by 5 eV. The sphere's plasmon needs ε₁ near −3.5 and a small ε₂.", "From 6.87 eV to 7.05 eV, ε₁ is negative for one polarisation and positive for another. But to count as hyperbolic it has to be larger in size than ε₂ in both, and no such range is 0.05 eV wide. Within that stretch it comes nearest at 6.93 eV, where ε is 0.11 + 3.3i along a, −0.10 + 3.4i along b and −0.11 + 3.4i along c.", "The remaining notes are on the crystal's structure and ground state.", "The crystal lies 6 meV per atom above another structure of this formula, one from Alexandria in space group Immm."]}, "run_times": {"this_property": ["r²SCAN single point with independent-particle optics (6 atoms, 972 k-points, 114 bands, k·p interpolation between the k-points, spin-polarised): 4.7 min on 4 vCPUs (Intel Xeon)."]}}